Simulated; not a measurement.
{"formula": "KAu(SO4)2", "space_group": "P-1", "property": "refractive index and optical absorption", "method": {"name": "r²SCAN by independent particles, moved to HSE06's gap, without excitons, local fields, phonons or spin–orbit coupling", "program": "dft", "known_error": "In our tests on 54 crystals with direct gaps over 1.2 eV, it missed the refractive index measured below the gap by 3% on average, while Abbe numbers were about a quarter too high, and absorption near the edge was often only half the measured."}, "notes": ["Local fields, which are strong in a molecule or a molecular ion, would lower the index most along its bonds, and can halve the birefringence. If p, d or f levels of Au form a band edge, spin–orbit coupling mixes them, which can brighten a weak or forbidden transition, though not one that parity forbids, and can shrink the spread between polarisations.", "If this gap lies between the filled and the empty d levels of Au, excitations within that shell can absorb light far below it.", "The onsets share the error of HSE06's gap. In our one test on a compound with trivalent Cu, Ag or Au, the mixed-valent AgO, HSE06's gap was a few tenths of an eV narrower than the measured one, though it often overstates other metals' gaps between d levels.", "Coordinates of k are in the reciprocal axes of the conventional cell.", "The remaining notes are on the crystal's structure and ground state.", "In our tests on compounds of Rh, Ir, Pd, Pt or Au with oxygen or a halogen, the gap in r²SCAN was typically 30 to 50% narrower than HSE06's, which may itself be too wide."], "caution": "Some of these results are doubtful; see the notes after them.", "structure": {"cell": {"a": 4.231, "b": 4.965, "c": 8.906, "alpha": 71.91, "beta": 83.64, "gamma": 72.08}, "sites": [["K", "1a", 0, 0, 0], ["Au", "1b", 0, 0, 0.5], ["S", "2i", 0.4373, 0.3551, 0.2609], ["O", "2i", 0.2108, 0.3268, 0.4084], ["O", "2i", 0.247, 0.9098, 0.697], ["O", "2i", 0.3011, 0.3192, 0.1293], ["O", "2i", 0.5046, 0.6331, 0.2357]], "relaxed_in": "r²SCAN", "starting_structure": "a calculated one from the Alexandria database"}, "values": {"refractive_index_at_long_wavelengths": 1.85, "electronic_permittivity": 3.41, "refractive_index_at_589_nm": 1.92, "refractive_index_at_589_nm_by_polarisation": {"at 49° from b": 1.62, "at 41° from a": 2.03, "at 46° from b": 2.08}, "birefringence_at_long_wavelengths": 0.367, "birefringence_at_589_nm": 0.463, "abbe_number": 14, "onset_of_direct_absorption_at_1_per_μm_eV": 3.74, "onset_above_band_gap_eV": 0.32, "onset_of_direct_absorption_at_10_per_μm_eV": 3.94, "direct_absorption_at_589_nm_per_μm": 0, "efficiency_of_an_ideal_solar_cell_0.5_μm_thick_by_direct_absorption_percent": 0.5}, "ground_state": {"method": "r²SCAN", "program": "dft", "energy_above_hull_meV_per_atom": 0, "magnetic_order": "none"}, "notes_on_the_results": {"notes": ["Every transition is moved up by 1.24 eV, which makes the least direct gap 3.60 eV, as in HSE06. The band gap in HSE06 is 3.42 eV, and without phonons nothing is absorbed between the two.", "The transition across r²SCAN's least direct gap, at the zone-boundary point k = (0.5, 0.5, 0.5), is forbidden or nearly so: its Kane energy 2|p|²/m is under 0.01 eV. No transition at that point up to 3.0 eV higher has a mean Kane energy of 1 eV.", "Some polarisation reaches 1 per μm at 3.68 eV, and at 8.16 eV all of them do, a spread of 4.48 eV. The first polarisation lies at 45° from c and the last at 53° from b, 88° apart. In between, the strongest absorption falls back to 0.53 per μm, at 5.06 eV.", "Up to 11 eV, the mean ε₂, smoothed by 0.1 eV, has peaks of 8.3 at 4.3 eV, 2.4 at 5.9 eV and 1.2 at 7.0 eV.", "Spin–orbit coupling, which is left out, widens the least direct gap by 0.07 eV, and may move the onsets by as much.", "In hindsight, the test on AgO probably shows no error of HSE06's."]}, "run_times": {"this_property": ["HSE06 single point with band energies (12 atoms, 72 k-points, bands at 7 k-points): 26 s on 16 vCPUs (Intel Xeon).", "r²SCAN single point with independent-particle optics (12 atoms, 120 k-points, 60-point k-mesh for the optics, 81 bands, k·p interpolation between the k-points): 1.7 min on 4 vCPUs (Intel Xeon).", "r²SCAN single point with independent-particle optics (12 atoms, 120 k-points, 1 k-point for the optics, 18 empty bands): 36 s on 4 vCPUs (Intel Xeon).", "Together these used 16 vCPU-minutes."]}}